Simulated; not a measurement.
{"material": "amorphous Ta₀.₇Zn₀.₃O₁.₄₉N₀.₃₇ on GaN", "family": "amorphous insulators on GaN and silicon carbide", "design": {"channel": "GaN", "host": "Ta", "guest": "Zn", "share": 0.3, "nitrogen": 0.2}, "what": "one periodic stack of amorphous Ta₀.₇Zn₀.₃O₁.₄₉N₀.₃₇ and GaN(0001), with two interfaces", "formula": "Ga120Ta28Zn12H18N136O67", "method": "Quenched from the melt with the learned potential PET-MAD, and partly relaxed in r²SCAN with the channel's inner planes held. The barriers use this stack's line-up, HSE06 edges for the channel, and dielectric-dependent PBE0 edges for the vibrating glass. The channel is two mirrored halves, whose backs are capped with hydrogen and face each other across a gap.", "check_against_measurements": {"summary": "Barriers for holes were compared with 18 photoemission values from three groups, mostly of simple oxides on GaN. A change of insulator within one group's values was 0.63 eV off, against 1.03 eV for predicting no change, but among the metal oxides alone it was hardly better than predicting no change. Barriers for electrons failed the same check (1.6 eV off, no better than no change), and oxynitrides, the interface's own dipole and the other properties are unchecked.", "properties": {"barrier for holes": {"bar": "missed, with an error in a change of 0.63 eV, where 0.5 was allowed and predicting no change gives 1.03", "least_change_taken_as_resolved": "0.65 eV"}}, "failed": {"barrier for electrons": "an error in a change of 1.63 eV, against a bar of 0.50 and 1.60 for predicting no change"}}, "known_limit": "Against 12 measured cases on GaN and SiC, ten of this method's conduction edges were within about 0.8 eV, as often high as low. MgO's was about 3 eV too low, and that of an oxide of Al and Ti 1.5 eV too high. So a change in the barrier for electrons between insulators was no better than predicting none.", "caveats": ["By our own rule, a cell is partly crystallised if its cations' strongest Bragg peak is over half a perfect crystal's. Glassy ones have 0.15 to 0.4 of it, and some lie between.", "The hybrid's gaps of these glasses can miss those of real films by about 2 eV either way. Silica's is 9.9 eV against a measured 8.9 (Afanas'ev and Stesmans, 2000), and MgO's barriers on GaN are 2.3 eV for holes and 0.1 for electrons, against a measured 1.2 and 2.8 (Supardan and colleagues, 2019)."], "against_photoemission": "This very pair wasn't compared. In the check's Ta₂O₅ on GaN, the insulator's conduction edge over the channel's valence edge is 0.78 eV above one group's measured value, and the barrier for holes is 0.44 eV above one group's measured value. Nitrogen moves the valence edge, and this design may miss by another amount.", "quench_ps": 14.4, "partly_crystallised": false, "strongest_bragg_peak_of_the_cations": 0.336, "barriers_ev": {"electrons": 1.155, "holes": 0.02}, "r2scan_gap_at_one_k_point_ev": 1.91, "largest_force_left_ev_angstrom": 0.115, "structure_from_learned_potential": {"lattice_angstrom": [[9.567, 5.524, 0.0], [-9.567, 5.524, 0.0], [0.0, 0.0, 46.618]], "sites_fractional": [["Ga", 0.9988, 0.4977, 0.6015], ["Ga", 0.1692, 0.8348, 0.6018], ["Ga", 0.0042, 0.0, 0.6018], ["Ga", 0.1629, 0.333, 0.6008], ["Ga", 0.3339, 0.667, 0.6025], ["Ga", 0.3325, 0.169, 0.6], ["Ga", 0.5056, 0.5052, 0.6017], ["Ga", 0.6667, 0.8355, 0.6017], ["Ga", 0.498, 0.0019, 0.5998], ["Ga", 0.667, 0.3377, 0.5999], ["Ga", 0.8387, 0.6735, 0.6028], ["Ga", 0.8318, 0.1655, 0.6033], ["N", 0.1667, 0.6645, 0.5885], ["N", 0.3326, 0.0009, 0.587], ["N", 0.1654, 0.1683, 0.5872], ["N", 0.3343, 0.5, 0.5889], ["N", 0.499, 0.8344, 0.588], ["N", 0.5012, 0.3383, 0.587], ["N", 0.6726, 0.673, 0.5879], ["N", 0.8355, 0.0009, 0.5891], ["N", 0.6679, 0.1697, 0.5879], ["N", 0.8352, 0.5044, 0.5888], ["N", 0.0027, 0.8342, 0.5875], ["N", 0.9954, 0.3312, 0.5874], ["Ga", 0.1669, 0.6664, 0.5465], ["Ga", 0.3328, 0.9997, 0.5456], ["Ga", 0.1661, 0.1666, 0.5458], ["Ga", 0.3335, 0.4999, 0.5465], ["Ga", 0.4997, 0.833, 0.546], ["Ga", 0.5, 0.3343, 0.5456], ["Ga", 0.668, 0.6677, 0.5462], ["Ga", 0.834, 0.0003, 0.5467], ["Ga", 0.6675, 0.1672, 0.546], ["Ga", 0.8341, 0.5013, 0.5463], ["Ga", 0.0003, 0.8333, 0.5461], ["Ga", 0.999, 0.3327, 0.546], ["N", 0.0, 0.5, 0.5324], ["N", 0.1667, 0.8333, 0.5324], ["N", 0.0, 0.0, 0.5324], ["N", 0.1667, 0.3333, 0.5324], ["N", 0.3333, 0.6667, 0.5324], ["N", 0.3333, 0.1667, 0.5324], ["N", 0.5, 0.5, 0.5324], ["N", 0.6667, 0.8333, 0.5324], ["N", 0.5, 0.0, 0.5324], ["N", 0.6667, 0.3333, 0.5324], ["N", 0.8333, 0.6667, 0.5324], ["N", 0.8333, 0.1667, 0.5324], ["Ga", 0.0, 0.5, 0.4904], ["Ga", 0.1667, 0.8333, 0.4904], ["Ga", 0.0, 0.0, 0.4904], ["Ga", 0.1667, 0.3333, 0.4904], ["Ga", 0.3333, 0.6667, 0.4904], ["Ga", 0.3333, 0.1667, 0.4904], ["Ga", 0.5, 0.5, 0.4904], ["Ga", 0.6667, 0.8333, 0.4904], ["Ga", 0.5, 0.0, 0.4904], ["Ga", 0.6667, 0.3333, 0.4904], ["Ga", 0.8333, 0.6667, 0.4904], ["Ga", 0.8333, 0.1667, 0.4904], ["N", 0.1667, 0.6667, 0.4767], ["N", 0.3333, 1.0, 0.4767], ["N", 0.1667, 0.1667, 0.4767], ["N", 0.3333, 0.5, 0.4767], ["N", 0.5, 0.8333, 0.4767], ["N", 0.5, 0.3333, 0.4767], ["N", 0.6667, 0.6667, 0.4767], ["N", 0.8333, 1.0, 0.4767], ["N", 0.6667, 0.1667, 0.4767], ["N", 0.8333, 0.5, 0.4767], ["N", 0.0, 0.8333, 0.4767], ["N", 1.0, 0.3333, 0.4767], ["Ga", 0.1667, 0.6667, 0.4347], ["Ga", 0.3333, 1.0, 0.4347], ["Ga", 0.1667, 0.1667, 0.4347], ["Ga", 0.3333, 0.5, 0.4347], ["Ga", 0.5, 0.8333, 0.4347], ["Ga", 0.5, 0.3333, 0.4347], ["Ga", 0.6667, 0.6667, 0.4347], ["Ga", 0.8333, 1.0, 0.4347], ["Ga", 0.6667, 0.1667, 0.4347], ["Ga", 0.8333, 0.5, 0.4347], ["Ga", 0.0, 0.8333, 0.4347], ["Ga", 1.0, 0.3333, 0.4347], ["N", 0.0, 0.5, 0.421], ["N", 0.1667, 0.8333, 0.421], ["N", 0.0, 0.0, 0.421], ["N", 0.1667, 0.3333, 0.421], ["N", 0.3333, 0.6667, 0.421], ["N", 0.3333, 0.1667, 0.421], ["N", 0.5, 0.5, 0.421], ["N", 0.6667, 0.8333, 0.421], ["N", 0.5, 0.0, 0.421], ["N", 0.6667, 0.3333, 0.421], ["N", 0.8333, 0.6667, 0.421], ["N", 0.8333, 0.1667, 0.421], ["Ga", 0.0, 0.5, 0.379], ["Ga", 0.1667, 0.8333, 0.379], ["Ga", 0.0, 0.0, 0.379], ["Ga", 0.1667, 0.3333, 0.379], ["Ga", 0.3333, 0.6667, 0.379], ["Ga", 0.3333, 0.1667, 0.379], ["Ga", 0.5, 0.5, 0.379], ["Ga", 0.6667, 0.8333, 0.379], ["Ga", 0.5, 0.0, 0.379], ["Ga", 0.6667, 0.3333, 0.379], ["Ga", 0.8333, 0.6667, 0.379], ["Ga", 0.8333, 0.1667, 0.379], ["N", 0.1667, 0.6667, 0.3653], ["N", 0.3333, 1.0, 0.3653], ["N", 0.1667, 0.1667, 0.3653], ["N", 0.3333, 0.5, 0.3653], ["N", 0.5, 0.8333, 0.3653], ["N", 0.5, 0.3333, 0.3653], ["N", 0.6667, 0.6667, 0.3653], ["N", 0.8333, 1.0, 0.3653], ["N", 0.6667, 0.1667, 0.3653], ["N", 0.8333, 0.5, 0.3653], ["N", 0.0, 0.8333, 0.3653], ["N", 1.0, 0.3333, 0.3653], ["H", 0.3333, 1.0, 0.3434], ["H", 0.1667, 0.1667, 0.3434], ["H", 0.3333, 0.5, 0.3434], ["H", 0.5, 0.8333, 0.3434], ["H", 0.6667, 0.6667, 0.3434], ["H", 0.6667, 0.1667, 0.3434], ["H", 0.8333, 0.5, 0.3434], ["H", 0.0, 0.8333, 0.3434], ["H", 1.0, 0.3333, 0.3434], ["Ga", 0.9998, 0.5024, 0.0012], ["Ga", 0.1632, 0.8354, 0.9996], ["Ga", 0.0039, 0.0035, 0.9988], ["Ga", 0.1706, 0.3392, 0.9992], ["Ga", 0.3332, 0.6711, 0.0011], ["Ga", 0.3345, 0.1708, 0.001], ["Ga", 0.5021, 0.5058, 0.001], ["Ga", 0.6676, 0.8382, 0.0014], ["Ga", 0.4998, 0.0051, 0.0], ["Ga", 0.6706, 0.3373, 0.0007], ["Ga", 0.8308, 0.6678, 0.0052], ["Ga", 0.8378, 0.1703, 0.9994], ["N", 0.1649, 0.6698, 0.0139], ["N", 0.3309, 0.0019, 0.0139], ["N", 0.1674, 0.1703, 0.0133], ["N", 0.3343, 0.5057, 0.0141], ["N", 0.5006, 0.8386, 0.0137], ["N", 0.5025, 0.337, 0.0138], ["N", 0.6645, 0.6716, 0.0152], ["N", 0.8383, 0.0042, 0.0136], ["N", 0.6692, 0.1675, 0.0137], ["N", 0.8336, 0.5012, 0.0154], ["N", 0.0007, 0.8383, 0.0147], ["N", 0.0035, 0.3363, 0.0137], ["Ga", 0.1663, 0.6672, 0.0557], ["Ga", 0.333, 0.0, 0.0557], ["Ga", 0.1664, 0.167, 0.0554], ["Ga", 0.3331, 0.5005, 0.0558], ["Ga", 0.5001, 0.8343, 0.0558], ["Ga", 0.5005, 0.3337, 0.0557], ["Ga", 0.6655, 0.6672, 0.0566], ["Ga", 0.8348, 0.001, 0.0555], ["Ga", 0.6672, 0.1663, 0.0555], ["Ga", 0.8334, 0.4991, 0.0567], ["Ga", 0.0015, 0.8354, 0.0562], ["Ga", 0.0007, 0.3333, 0.0555], ["N", 0.0, 0.5, 0.0694], ["N", 0.1667, 0.8333, 0.0694], ["N", 0.0, 0.0, 0.0694], ["N", 0.1667, 0.3333, 0.0694], ["N", 0.3333, 0.6667, 0.0694], ["N", 0.3333, 0.1667, 0.0694], ["N", 0.5, 0.5, 0.0694], ["N", 0.6667, 0.8333, 0.0694], ["N", 0.5, 0.0, 0.0694], ["N", 0.6667, 0.3333, 0.0694], ["N", 0.8333, 0.6667, 0.0694], ["N", 0.8333, 0.1667, 0.0694], ["Ga", 0.0, 0.5, 0.1114], ["Ga", 0.1667, 0.8333, 0.1114], ["Ga", 0.0, 0.0, 0.1114], ["Ga", 0.1667, 0.3333, 0.1114], ["Ga", 0.3333, 0.6667, 0.1114], ["Ga", 0.3333, 0.1667, 0.1114], ["Ga", 0.5, 0.5, 0.1114], ["Ga", 0.6667, 0.8333, 0.1114], ["Ga", 0.5, 0.0, 0.1114], ["Ga", 0.6667, 0.3333, 0.1114], ["Ga", 0.8333, 0.6667, 0.1114], ["Ga", 0.8333, 0.1667, 0.1114], ["N", 0.1667, 0.6667, 0.1252], ["N", 0.3333, 1.0, 0.1252], ["N", 0.1667, 0.1667, 0.1252], ["N", 0.3333, 0.5, 0.1252], ["N", 0.5, 0.8333, 0.1252], ["N", 0.5, 0.3333, 0.1252], ["N", 0.6667, 0.6667, 0.1252], ["N", 0.8333, 1.0, 0.1252], ["N", 0.6667, 0.1667, 0.1252], ["N", 0.8333, 0.5, 0.1252], ["N", 0.0, 0.8333, 0.1252], ["N", 1.0, 0.3333, 0.1252], ["Ga", 0.1667, 0.6667, 0.1671], ["Ga", 0.3333, 1.0, 0.1671], ["Ga", 0.1667, 0.1667, 0.1671], ["Ga", 0.3333, 0.5, 0.1671], ["Ga", 0.5, 0.8333, 0.1671], ["Ga", 0.5, 0.3333, 0.1671], ["Ga", 0.6667, 0.6667, 0.1671], ["Ga", 0.8333, 1.0, 0.1671], ["Ga", 0.6667, 0.1667, 0.1671], ["Ga", 0.8333, 0.5, 0.1671], ["Ga", 0.0, 0.8333, 0.1671], ["Ga", 1.0, 0.3333, 0.1671], ["N", 0.0, 0.5, 0.1809], ["N", 0.1667, 0.8333, 0.1809], ["N", 0.0, 0.0, 0.1809], ["N", 0.1667, 0.3333, 0.1809], ["N", 0.3333, 0.6667, 0.1809], ["N", 0.3333, 0.1667, 0.1809], ["N", 0.5, 0.5, 0.1809], ["N", 0.6667, 0.8333, 0.1809], ["N", 0.5, 0.0, 0.1809], ["N", 0.6667, 0.3333, 0.1809], ["N", 0.8333, 0.6667, 0.1809], ["N", 0.8333, 0.1667, 0.1809], ["Ga", 0.0, 0.5, 0.2228], ["Ga", 0.1667, 0.8333, 0.2228], ["Ga", 0.0, 0.0, 0.2228], ["Ga", 0.1667, 0.3333, 0.2228], ["Ga", 0.3333, 0.6667, 0.2228], ["Ga", 0.3333, 0.1667, 0.2228], ["Ga", 0.5, 0.5, 0.2228], ["Ga", 0.6667, 0.8333, 0.2228], ["Ga", 0.5, 0.0, 0.2228], ["Ga", 0.6667, 0.3333, 0.2228], ["Ga", 0.8333, 0.6667, 0.2228], ["Ga", 0.8333, 0.1667, 0.2228], ["N", 0.1667, 0.6667, 0.2366], ["N", 0.3333, 1.0, 0.2366], ["N", 0.1667, 0.1667, 0.2366], ["N", 0.3333, 0.5, 0.2366], ["N", 0.5, 0.8333, 0.2366], ["N", 0.5, 0.3333, 0.2366], ["N", 0.6667, 0.6667, 0.2366], ["N", 0.8333, 1.0, 0.2366], ["N", 0.6667, 0.1667, 0.2366], ["N", 0.8333, 0.5, 0.2366], ["N", 0.0, 0.8333, 0.2366], ["N", 1.0, 0.3333, 0.2366], ["H", 0.3333, 1.0, 0.2585], ["H", 0.1667, 0.1667, 0.2585], ["H", 0.3333, 0.5, 0.2585], ["H", 0.5, 0.8333, 0.2585], ["H", 0.6667, 0.6667, 0.2585], ["H", 0.6667, 0.1667, 0.2585], ["H", 0.8333, 0.5, 0.2585], ["H", 0.0, 0.8333, 0.2585], ["H", 1.0, 0.3333, 0.2585], ["O", 0.3587, 0.4924, 0.9036], ["O", 0.9053, 0.6472, 0.9096], ["O", 0.5403, 0.2753, 0.7401], ["Zn", 0.6664, 0.7183, 0.7718], ["Ta", 0.6067, 0.0067, 0.8873], ["Zn", 0.8552, 0.9496, 0.8199], ["O", 0.7874, 0.05, 0.9046], ["O", 0.6366, 0.0805, 0.7396], ["Ta", 0.5821, 0.4793, 0.7236], ["O", 0.8607, 0.6882, 0.6432], ["N", 0.5747, 0.1948, 0.8109], ["O", 0.1501, 0.9193, 0.75], ["Ta", 0.9349, 0.0245, 0.7109], ["Ta", 0.0348, 0.5987, 0.8854], ["N", 0.1941, 0.7282, 0.9057], ["O", 0.6905, 0.6788, 0.8666], ["O", 0.5529, 0.5594, 0.6397], ["Ta", 0.1214, 0.0581, 0.7776], ["O", 0.6926, 0.5856, 0.7531], ["N", 0.8581, 0.1763, 0.9576], ["O", 0.1385, 0.3879, 0.7461], ["O", 0.6581, 0.19, 0.9119], ["O", 0.6238, 0.8792, 0.8631], ["N", 0.1528, 0.2296, 0.7928], ["Ta", 0.8721, 0.7886, 0.8788], ["O", 0.5922, 0.122, 0.6875], ["O", 0.8268, 0.831, 0.9175], ["Ta", 0.8441, 0.3278, 0.9399], ["Ta", 0.6496, 0.0012, 0.6657], ["Ta", 0.7124, 0.2667, 0.7221], ["O", 0.1217, 0.3036, 0.6397], ["O", 0.6368, 0.8454, 0.6414], ["O", 0.8679, 0.2984, 0.6975], ["Zn", 0.2408, 0.9008, 0.8839], ["N", 0.6789, 0.3164, 0.9604], ["O", 0.465, 0.0156, 0.9607], ["Ta", 0.1857, 0.0729, 0.9301], ["Ta", 0.0216, 0.8354, 0.6666], ["Ta", 0.9781, 0.3154, 0.6637], ["N", 0.5112, 0.8228, 0.6902], ["O", 0.8261, 0.6699, 0.9661], ["N", 0.0057, 0.9966, 0.9555], ["Ta", 0.3596, 0.395, 0.9362], ["Zn", 0.7155, 0.1586, 0.8083], ["Ta", 0.3126, 0.8346, 0.9393], ["N", 0.3905, 0.4428, 0.7325], ["O", 0.4783, 0.8879, 0.9126], ["N", 0.917, 0.8611, 0.6967], ["O", 0.6832, 0.8747, 0.962], ["O", 0.6488, 0.3467, 0.6404], ["N", 0.8177, 0.1546, 0.6447], ["N", 0.1443, 0.8327, 0.958], ["O", 0.5093, 0.0294, 0.64], ["Zn", 0.1701, 0.6532, 0.6612], ["Zn", 0.178, 0.1714, 0.6574], ["O", 0.3916, 0.7214, 0.8349], ["O", 0.3395, 0.0336, 0.9172], ["Ta", 0.211, 0.611, 0.8154], ["O", 0.7721, 0.0204, 0.6975], ["O", 0.3714, 0.956, 0.7301], ["O", 0.3511, 0.4853, 0.679], ["O", 0.1648, 0.8163, 0.6407], ["Zn", 0.9181, 0.5673, 0.7111], ["Zn", 0.5453, 0.2892, 0.781], ["O", 0.4946, 0.3367, 0.9191], ["Ta", 0.5248, 0.8862, 0.7297], ["Zn", 0.0852, 0.82, 0.8223], ["Zn", 0.7082, 0.5329, 0.664], ["Ta", 0.4919, 0.6571, 0.6663], ["O", 0.141, 0.3158, 0.8545], ["O", 0.2072, 0.3556, 0.9605], ["O", 0.3694, 0.2374, 0.8542], ["O", 0.4607, 0.3981, 0.7889], ["O", 0.8475, 0.1153, 0.8156], ["O", 0.9393, 0.4203, 0.9039], ["Ta", 0.4029, 0.113, 0.8324], ["Zn", 0.0365, 0.2673, 0.8183], ["O", 0.0516, 0.6152, 0.7428], ["O", 0.0779, 0.9182, 0.9042], ["O", 0.0321, 0.9855, 0.6407], ["O", 0.1197, 0.5742, 0.8527], ["O", 0.61, 0.6155, 0.6941], ["O", 0.9658, 0.0275, 0.7504], ["Ta", 0.2041, 0.7815, 0.7552], ["O", 0.4336, 0.5105, 0.8491], ["N", 0.1786, 0.7454, 0.7961], ["O", 0.9251, 0.9422, 0.8576], ["O", 0.3573, 0.7479, 0.7494], ["O", 0.4321, 0.2377, 0.6929], ["O", 0.3167, 0.5481, 0.7921], ["O", 0.2521, 0.9318, 0.8454], ["O", 0.3279, 0.7096, 0.9623], ["Ta", 0.8301, 0.9971, 0.9398], ["O", 0.2542, 0.1793, 0.7452], ["O", 0.0473, 0.4403, 0.8034], ["O", 0.9966, 0.4704, 0.6417], ["N", 0.0842, 0.2056, 0.6927], ["O", 0.9774, 0.7093, 0.8587], ["O", 0.9707, 0.4757, 0.962], ["Ta", 0.5234, 0.2, 0.9357], ["O", 0.0544, 0.7005, 0.6866], ["Zn", 0.0083, 0.4341, 0.7627], ["Ta", 0.2128, 0.3924, 0.7089], ["Ta", 0.9578, 0.7788, 0.9403], ["O", 0.4981, 0.5136, 0.9619], ["O", 0.1957, 0.999, 0.6905], ["Ta", 0.5512, 0.7043, 0.8431], ["O", 0.1284, 0.4839, 0.6899], ["O", 0.2873, 0.0753, 0.7992], ["O", 0.993, 0.9071, 0.8023], ["O", 0.3367, 0.1863, 0.9601], ["O", 0.3411, 0.6642, 0.6424], ["O", 0.8166, 0.3468, 0.7544], ["O", 0.6373, 0.8342, 0.7478], ["Ta", 0.3184, 0.0894, 0.7201], ["Ta", 0.3005, 0.3511, 0.8712], ["N", 0.7244, 0.4428, 0.7015], ["Ta", 0.4965, 0.1911, 0.6581], ["Ta", 0.3068, 0.3931, 0.7726], ["O", 0.5108, 0.0643, 0.8629], ["N", 0.3406, 0.1776, 0.6398], ["O", 0.6672, 0.7657, 0.8107], ["N", 0.2182, 0.2228, 0.9078]]}, "structure_after_r2scan": {"lattice_angstrom": [[9.567, 5.524, 0.0], [-9.567, 5.524, 0.0], [0.0, 0.0, 46.618]], "sites_fractional": [["Ga", 0.9971, 0.4938, 0.6017], ["Ga", 0.1695, 0.8308, 0.6016], ["Ga", 0.005, 0.9964, 0.6023], ["Ga", 0.1615, 0.3295, 0.6006], ["Ga", 0.3334, 0.6642, 0.602], ["Ga", 0.3327, 0.1674, 0.6002], ["Ga", 0.5043, 0.5031, 0.6002], ["Ga", 0.6658, 0.8331, 0.6017], ["Ga", 0.4976, 0.9999, 0.6008], ["Ga", 0.6647, 0.3338, 0.601], ["Ga", 0.8393, 0.6713, 0.6041], ["Ga", 0.8299, 0.1623, 0.6037], ["N", 0.1653, 0.6601, 0.5883], ["N", 0.3327, 0.9989, 0.5873], ["N", 0.1649, 0.1653, 0.5873], ["N", 0.3321, 0.4969, 0.5883], ["N", 0.4984, 0.8328, 0.588], ["N", 0.5013, 0.336, 0.5869], ["N", 0.6745, 0.6721, 0.5879], ["N", 0.8361, 0.9986, 0.5895], ["N", 0.6666, 0.1672, 0.5882], ["N", 0.8332, 0.5011, 0.5895], ["N", 0.0027, 0.8306, 0.5877], ["N", 0.9941, 0.3281, 0.5875], ["Ga", 0.1665, 0.6657, 0.5464], ["Ga", 0.3331, 0.9996, 0.5459], ["Ga", 0.1661, 0.1662, 0.5459], ["Ga", 0.3329, 0.4995, 0.5463], ["Ga", 0.4996, 0.8332, 0.5462], ["Ga", 0.5002, 0.3338, 0.5457], ["Ga", 0.669, 0.6682, 0.5463], ["Ga", 0.8342, 0.0002, 0.547], ["Ga", 0.6672, 0.1669, 0.5463], ["Ga", 0.8335, 0.5009, 0.5468], ["Ga", 0.9999, 0.8327, 0.5464], ["Ga", 0.9987, 0.3324, 0.5461], ["N", 0.0, 0.5, 0.5324], ["N", 0.1667, 0.8333, 0.5324], ["N", 0.0, 0.0, 0.5324], ["N", 0.1667, 0.3333, 0.5324], ["N", 0.3333, 0.6667, 0.5324], ["N", 0.3333, 0.1667, 0.5324], ["N", 0.5, 0.5, 0.5324], ["N", 0.6667, 0.8333, 0.5324], ["N", 0.5, 0.0, 0.5324], ["N", 0.6667, 0.3333, 0.5324], ["N", 0.8333, 0.6667, 0.5324], ["N", 0.8333, 0.1667, 0.5324], ["Ga", 0.0, 0.5, 0.4904], ["Ga", 0.1667, 0.8333, 0.4904], ["Ga", 0.0, 0.0, 0.4904], ["Ga", 0.1667, 0.3333, 0.4904], ["Ga", 0.3333, 0.6667, 0.4904], ["Ga", 0.3333, 0.1667, 0.4904], ["Ga", 0.5, 0.5, 0.4904], ["Ga", 0.6667, 0.8333, 0.4904], ["Ga", 0.5, 0.0, 0.4904], ["Ga", 0.6667, 0.3333, 0.4904], ["Ga", 0.8333, 0.6667, 0.4904], ["Ga", 0.8333, 0.1667, 0.4904], ["N", 0.1667, 0.6667, 0.4767], ["N", 0.3333, 1.0, 0.4767], ["N", 0.1667, 0.1667, 0.4767], ["N", 0.3333, 0.5, 0.4767], ["N", 0.5, 0.8333, 0.4767], ["N", 0.5, 0.3333, 0.4767], ["N", 0.6667, 0.6667, 0.4767], ["N", 0.8333, 1.0, 0.4767], ["N", 0.6667, 0.1667, 0.4767], ["N", 0.8333, 0.5, 0.4767], ["N", 0.0, 0.8333, 0.4767], ["N", 1.0, 0.3333, 0.4767], ["Ga", 0.1667, 0.6667, 0.4347], ["Ga", 0.3333, 1.0, 0.4347], ["Ga", 0.1667, 0.1667, 0.4347], ["Ga", 0.3333, 0.5, 0.4347], ["Ga", 0.5, 0.8333, 0.4347], ["Ga", 0.5, 0.3333, 0.4347], ["Ga", 0.6667, 0.6667, 0.4347], ["Ga", 0.8333, 1.0, 0.4347], ["Ga", 0.6667, 0.1667, 0.4347], ["Ga", 0.8333, 0.5, 0.4347], ["Ga", 0.0, 0.8333, 0.4347], ["Ga", 1.0, 0.3333, 0.4347], ["N", 0.0, 0.5, 0.421], ["N", 0.1667, 0.8333, 0.421], ["N", 0.0, 0.0, 0.421], ["N", 0.1667, 0.3333, 0.421], ["N", 0.3333, 0.6667, 0.421], ["N", 0.3333, 0.1667, 0.421], ["N", 0.5, 0.5, 0.421], ["N", 0.6667, 0.8333, 0.421], ["N", 0.5, 0.0, 0.421], ["N", 0.6667, 0.3333, 0.421], ["N", 0.8333, 0.6667, 0.421], ["N", 0.8333, 0.1667, 0.421], ["Ga", 0.0, 0.5, 0.379], ["Ga", 0.1667, 0.8333, 0.379], ["Ga", 0.0, 0.0, 0.379], ["Ga", 0.1667, 0.3333, 0.379], ["Ga", 0.3333, 0.6667, 0.379], ["Ga", 0.3333, 0.1667, 0.379], ["Ga", 0.5, 0.5, 0.379], ["Ga", 0.6667, 0.8333, 0.379], ["Ga", 0.5, 0.0, 0.379], ["Ga", 0.6667, 0.3333, 0.379], ["Ga", 0.8333, 0.6667, 0.379], ["Ga", 0.8333, 0.1667, 0.379], ["N", 0.1667, 0.6667, 0.3653], ["N", 0.3333, 1.0, 0.3653], ["N", 0.1667, 0.1667, 0.3653], ["N", 0.3333, 0.5, 0.3653], ["N", 0.5, 0.8333, 0.3653], ["N", 0.5, 0.3333, 0.3653], ["N", 0.6667, 0.6667, 0.3653], ["N", 0.8333, 1.0, 0.3653], ["N", 0.6667, 0.1667, 0.3653], ["N", 0.8333, 0.5, 0.3653], ["N", 0.0, 0.8333, 0.3653], ["N", 1.0, 0.3333, 0.3653], ["H", 0.3333, 1.0, 0.3434], ["H", 0.1667, 0.1667, 0.3434], ["H", 0.3333, 0.5, 0.3434], ["H", 0.5, 0.8333, 0.3434], ["H", 0.6667, 0.6667, 0.3434], ["H", 0.6667, 0.1667, 0.3434], ["H", 0.8333, 0.5, 0.3434], ["H", 0.0, 0.8333, 0.3434], ["H", 1.0, 0.3333, 0.3434], ["Ga", 0.9988, 0.4993, 0.0009], ["Ga", 0.163, 0.8341, 0.999], ["Ga", 0.0027, 0.0004, 0.9985], ["Ga", 0.1706, 0.3367, 0.9986], ["Ga", 0.3323, 0.6693, 0.0008], ["Ga", 0.3341, 0.1685, 0.0008], ["Ga", 0.5015, 0.5037, 0.0003], ["Ga", 0.6667, 0.8362, 0.001], ["Ga", 0.4991, 0.003, 0.9998], ["Ga", 0.67, 0.3341, 0.9999], ["Ga", 0.8304, 0.6656, 0.0048], ["Ga", 0.8376, 0.1676, 0.9991], ["N", 0.164, 0.6678, 0.0136], ["N", 0.3308, 0.0004, 0.0138], ["N", 0.1668, 0.1678, 0.0131], ["N", 0.3343, 0.504, 0.0137], ["N", 0.5, 0.8367, 0.0136], ["N", 0.5023, 0.3352, 0.0134], ["N", 0.664, 0.6695, 0.0148], ["N", 0.8376, 0.0017, 0.0136], ["N", 0.6689, 0.1653, 0.0136], ["N", 0.8328, 0.4985, 0.0151], ["N", 0.0001, 0.8359, 0.0145], ["N", 0.0039, 0.3342, 0.0135], ["Ga", 0.166, 0.667, 0.0555], ["Ga", 0.3328, 0.9998, 0.0555], ["Ga", 0.1662, 0.1667, 0.0552], ["Ga", 0.333, 0.5003, 0.0555], ["Ga", 0.5, 0.8342, 0.0556], ["Ga", 0.5006, 0.3336, 0.0555], ["Ga", 0.6654, 0.667, 0.0564], ["Ga", 0.8347, 0.0008, 0.0554], ["Ga", 0.6671, 0.1661, 0.0554], ["Ga", 0.8332, 0.4987, 0.0564], ["Ga", 0.0014, 0.8351, 0.056], ["Ga", 0.0008, 0.3331, 0.0553], ["N", 0.0, 0.5, 0.0694], ["N", 0.1667, 0.8333, 0.0694], ["N", 0.0, 0.0, 0.0694], ["N", 0.1667, 0.3333, 0.0694], ["N", 0.3333, 0.6667, 0.0694], ["N", 0.3333, 0.1667, 0.0694], ["N", 0.5, 0.5, 0.0694], ["N", 0.6667, 0.8333, 0.0694], ["N", 0.5, 0.0, 0.0694], ["N", 0.6667, 0.3333, 0.0694], ["N", 0.8333, 0.6667, 0.0694], ["N", 0.8333, 0.1667, 0.0694], ["Ga", 0.0, 0.5, 0.1114], ["Ga", 0.1667, 0.8333, 0.1114], ["Ga", 0.0, 0.0, 0.1114], ["Ga", 0.1667, 0.3333, 0.1114], ["Ga", 0.3333, 0.6667, 0.1114], ["Ga", 0.3333, 0.1667, 0.1114], ["Ga", 0.5, 0.5, 0.1114], ["Ga", 0.6667, 0.8333, 0.1114], ["Ga", 0.5, 0.0, 0.1114], ["Ga", 0.6667, 0.3333, 0.1114], ["Ga", 0.8333, 0.6667, 0.1114], ["Ga", 0.8333, 0.1667, 0.1114], ["N", 0.1667, 0.6667, 0.1252], ["N", 0.3333, 1.0, 0.1252], ["N", 0.1667, 0.1667, 0.1252], ["N", 0.3333, 0.5, 0.1252], ["N", 0.5, 0.8333, 0.1252], ["N", 0.5, 0.3333, 0.1252], ["N", 0.6667, 0.6667, 0.1252], ["N", 0.8333, 1.0, 0.1252], ["N", 0.6667, 0.1667, 0.1252], ["N", 0.8333, 0.5, 0.1252], ["N", 0.0, 0.8333, 0.1252], ["N", 1.0, 0.3333, 0.1252], ["Ga", 0.1667, 0.6667, 0.1671], ["Ga", 0.3333, 1.0, 0.1671], ["Ga", 0.1667, 0.1667, 0.1671], ["Ga", 0.3333, 0.5, 0.1671], ["Ga", 0.5, 0.8333, 0.1671], ["Ga", 0.5, 0.3333, 0.1671], ["Ga", 0.6667, 0.6667, 0.1671], ["Ga", 0.8333, 1.0, 0.1671], ["Ga", 0.6667, 0.1667, 0.1671], ["Ga", 0.8333, 0.5, 0.1671], ["Ga", 0.0, 0.8333, 0.1671], ["Ga", 1.0, 0.3333, 0.1671], ["N", 0.0, 0.5, 0.1809], ["N", 0.1667, 0.8333, 0.1809], ["N", 0.0, 0.0, 0.1809], ["N", 0.1667, 0.3333, 0.1809], ["N", 0.3333, 0.6667, 0.1809], ["N", 0.3333, 0.1667, 0.1809], ["N", 0.5, 0.5, 0.1809], ["N", 0.6667, 0.8333, 0.1809], ["N", 0.5, 0.0, 0.1809], ["N", 0.6667, 0.3333, 0.1809], ["N", 0.8333, 0.6667, 0.1809], ["N", 0.8333, 0.1667, 0.1809], ["Ga", 0.0, 0.5, 0.2228], ["Ga", 0.1667, 0.8333, 0.2228], ["Ga", 0.0, 0.0, 0.2228], ["Ga", 0.1667, 0.3333, 0.2228], ["Ga", 0.3333, 0.6667, 0.2228], ["Ga", 0.3333, 0.1667, 0.2228], ["Ga", 0.5, 0.5, 0.2228], ["Ga", 0.6667, 0.8333, 0.2228], ["Ga", 0.5, 0.0, 0.2228], ["Ga", 0.6667, 0.3333, 0.2228], ["Ga", 0.8333, 0.6667, 0.2228], ["Ga", 0.8333, 0.1667, 0.2228], ["N", 0.1667, 0.6667, 0.2366], ["N", 0.3333, 1.0, 0.2366], ["N", 0.1667, 0.1667, 0.2366], ["N", 0.3333, 0.5, 0.2366], ["N", 0.5, 0.8333, 0.2366], ["N", 0.5, 0.3333, 0.2366], ["N", 0.6667, 0.6667, 0.2366], ["N", 0.8333, 1.0, 0.2366], ["N", 0.6667, 0.1667, 0.2366], ["N", 0.8333, 0.5, 0.2366], ["N", 0.0, 0.8333, 0.2366], ["N", 1.0, 0.3333, 0.2366], ["H", 0.3333, 1.0, 0.2585], ["H", 0.1667, 0.1667, 0.2585], ["H", 0.3333, 0.5, 0.2585], ["H", 0.5, 0.8333, 0.2585], ["H", 0.6667, 0.6667, 0.2585], ["H", 0.6667, 0.1667, 0.2585], ["H", 0.8333, 0.5, 0.2585], ["H", 0.0, 0.8333, 0.2585], ["H", 1.0, 0.3333, 0.2585], ["O", 0.3547, 0.4745, 0.9025], ["O", 0.9006, 0.6353, 0.9093], ["O", 0.5292, 0.2292, 0.7405], ["Zn", 0.6117, 0.6351, 0.7738], ["Ta", 0.608, 0.9948, 0.886], ["Zn", 0.8396, 0.9247, 0.8158], ["O", 0.7896, 0.0434, 0.9039], ["O", 0.6434, 0.0425, 0.7392], ["Ta", 0.5684, 0.4476, 0.719], ["O", 0.8699, 0.6837, 0.6444], ["N", 0.5732, 0.18, 0.8082], ["O", 0.152, 0.9073, 0.7476], ["Ta", 0.9422, 0.0216, 0.7116], ["Ta", 0.0306, 0.5878, 0.8854], ["N", 0.1908, 0.7196, 0.9057], ["O", 0.6859, 0.6595, 0.8676], ["O", 0.5433, 0.555, 0.6377], ["Ta", 0.1185, 0.0391, 0.7773], ["O", 0.6754, 0.5365, 0.7505], ["N", 0.8569, 0.1678, 0.9576], ["O", 0.1313, 0.3726, 0.7468], ["O", 0.657, 0.1811, 0.9113], ["O", 0.6163, 0.8588, 0.8636], ["N", 0.1528, 0.2133, 0.7926], ["Ta", 0.8686, 0.7783, 0.878], ["O", 0.5797, 0.1027, 0.6899], ["O", 0.8271, 0.8236, 0.9171], ["Ta", 0.8429, 0.3192, 0.9396], ["Ta", 0.6459, 0.9907, 0.6668], ["Ta", 0.7106, 0.2328, 0.7238], ["O", 0.1175, 0.2954, 0.6394], ["O", 0.633, 0.8422, 0.6411], ["O", 0.8658, 0.2651, 0.7002], ["Zn", 0.2383, 0.8941, 0.8832], ["N", 0.6777, 0.308, 0.9599], ["O", 0.4643, 0.0092, 0.9606], ["Ta", 0.183, 0.0607, 0.9307], ["Ta", 0.0457, 0.8373, 0.6674], ["Ta", 0.9769, 0.3052, 0.6636], ["N", 0.5121, 0.8088, 0.6906], ["O", 0.8263, 0.6623, 0.9658], ["N", 0.0024, 0.988, 0.9556], ["Ta", 0.3601, 0.3845, 0.9358], ["Zn", 0.7205, 0.1538, 0.7961], ["Ta", 0.3117, 0.827, 0.9381], ["N", 0.3845, 0.4258, 0.7322], ["O", 0.4784, 0.8817, 0.9122], ["N", 0.9509, 0.8709, 0.6978], ["O", 0.6815, 0.8669, 0.9616], ["O", 0.6423, 0.3352, 0.6416], ["N", 0.813, 0.1486, 0.645], ["N", 0.1464, 0.8345, 0.9576], ["O", 0.509, 0.0265, 0.6409], ["Zn", 0.1699, 0.6394, 0.6617], ["Zn", 0.1804, 0.1673, 0.6583], ["O", 0.3863, 0.7, 0.8353], ["O", 0.3382, 0.0228, 0.9168], ["Ta", 0.2069, 0.5937, 0.8161], ["O", 0.7767, 0.9947, 0.6946], ["O", 0.3782, 0.9367, 0.7373], ["O", 0.3467, 0.4838, 0.6801], ["O", 0.174, 0.8077, 0.6401], ["Zn", 0.917, 0.5456, 0.7111], ["Zn", 0.548, 0.2932, 0.7812], ["O", 0.4922, 0.325, 0.9183], ["Ta", 0.5089, 0.8475, 0.7311], ["Zn", 0.0872, 0.807, 0.8218], ["Zn", 0.7337, 0.5217, 0.6659], ["Ta", 0.4884, 0.6458, 0.6651], ["O", 0.1365, 0.2948, 0.8535], ["O", 0.2069, 0.3465, 0.9599], ["O", 0.3669, 0.2198, 0.8525], ["O", 0.468, 0.4091, 0.788], ["O", 0.8369, 0.0936, 0.8111], ["O", 0.9352, 0.4084, 0.9035], ["Ta", 0.4069, 0.0982, 0.8307], ["Zn", 0.025, 0.2413, 0.8179], ["O", 0.0279, 0.592, 0.7452], ["O", 0.075, 0.9081, 0.9038], ["O", 0.0409, 0.9781, 0.6407], ["O", 0.1152, 0.5613, 0.8534], ["O", 0.6125, 0.5898, 0.6912], ["O", 0.9624, 0.0172, 0.7513], ["Ta", 0.1928, 0.7584, 0.7546], ["O", 0.4287, 0.4888, 0.8483], ["N", 0.1805, 0.7294, 0.7955], ["O", 0.911, 0.9231, 0.855], ["O", 0.3185, 0.6981, 0.742], ["O", 0.4366, 0.2468, 0.695], ["O", 0.3083, 0.5334, 0.7911], ["O", 0.2571, 0.9149, 0.8443], ["O", 0.3247, 0.7033, 0.962], ["Ta", 0.8284, 0.9888, 0.9394], ["O", 0.2531, 0.1622, 0.7448], ["O", 0.0419, 0.4222, 0.8048], ["O", 0.9917, 0.4594, 0.6417], ["N", 0.0898, 0.1997, 0.6926], ["O", 0.9758, 0.6996, 0.8585], ["O", 0.9686, 0.4676, 0.9618], ["Ta", 0.5226, 0.189, 0.9348], ["O", 0.0542, 0.6866, 0.687], ["Zn", 0.9979, 0.4174, 0.7645], ["Ta", 0.2092, 0.3842, 0.71], ["Ta", 0.9564, 0.7684, 0.9395], ["O", 0.4973, 0.5068, 0.9612], ["O", 0.2396, 0.9893, 0.689], ["Ta", 0.5464, 0.682, 0.8436], ["O", 0.1167, 0.4699, 0.6903], ["O", 0.283, 0.0564, 0.7982], ["O", 0.9898, 0.8879, 0.8012], ["O", 0.3367, 0.1799, 0.9598], ["O", 0.3391, 0.6548, 0.6419], ["O", 0.8011, 0.2966, 0.7597], ["O", 0.5931, 0.7682, 0.7507], ["Ta", 0.3331, 0.0748, 0.7237], ["Ta", 0.295, 0.3288, 0.8704], ["N", 0.7255, 0.4107, 0.7025], ["Ta", 0.4879, 0.1835, 0.6605], ["Ta", 0.2978, 0.3779, 0.7725], ["O", 0.5165, 0.0551, 0.8615], ["N", 0.3419, 0.1778, 0.6399], ["O", 0.6556, 0.7331, 0.8105], ["N", 0.2145, 0.2066, 0.9076]]}, "definitions": "The barrier for holes is the channel's valence edge less the insulator's, and that for electrons is the insulator's conduction edge less the channel's. By our own rule, the glass's valence edge passes over one filled level for every 20 anions, which in oxides usually puts it 0.2 to 0.7 eV under the highest, and with nitrogen can put it further. Its conduction edge passes over up to as many empty levels that are spread over fewer than ten atoms.", "run_times": ["r²SCAN and HSE06 on the channel's crystal (4 atoms): 11 s on 16 vCPUs (Intel Xeon).", "melt, quench and vibrations of the glass with PET-MAD, 6 runs (106 atoms): 2,419 to 3,362 s each on 4 vCPUs (AMD EPYC).", "r²SCAN relaxation of the glass in the DFT code, 6 runs (106 atoms): 447 to 1,446 s each on 16 vCPUs (Intel Xeon).", "levels of the glass in the DFT code, once with HSE06 and twice with dielectric-dependent PBE0, 6 runs (106 atoms): 379 to 686 s each on 16 vCPUs (Intel Xeon).", "melt and quench of the insulator on the channel with PET-MAD, 10 runs (291 atoms): 920 to 1,784 s each on 16 vCPUs (AMD EPYC, Intel Xeon).", "r²SCAN relaxation of the stack in the DFT code, 10 runs (381 atoms): 364 to 1,590 s each on 16 vCPUs (Intel Xeon)."]}